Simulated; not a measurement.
{"formula": "CsNaTe", "space_group": "P4/nmm", "property": "point defect", "of": {"defect": "Ba on Cs's site"}, "method": {"name": "DD-RSH-CAM supercell at one k-point, with the atoms held where r²SCAN+rVV10 left them after a search in PBEsol, and corrected for its size", "program": "VASP 6.6.1, with our DFT code for the band gap and the permittivities, and pydefect 0.10.1 for the correction", "known_error": "Seventeen donors' levels were 0.19 eV from measured ones on average, but the six deeper than 0.1 eV were 0.4 off and the worst 1.7."}, "notes": ["Charges from +1 to −1 were calculated, in a supercell of 48 atoms whose images lie 13.6 Å apart. There, at one mean-value k-point, away from Γ, VASP relaxed ten defect structures with PBEsol, and then, with r²SCAN+rVV10, the best at each charge that the defect held. A relaxation stops, often at its first step in the second functional, once it is predicted to gain under 4 meV more in the first or 8 meV in the second, and that gain is counted. One that runs out of steps may have up to 50 meV left. The size correction (after Kumagai and Oba) uses a static permittivity of 7.3 to 7.6 by axis.", "Only the nearest neighbours are listed, so longer bonds may be left out.", "A shallow level's depth isn't the hybrid's own, since the model takes its mass and permittivity from the study in r²SCAN.", "The remaining notes are on the crystal's structure and ground state.", "The gap in r²SCAN+rVV10 is typically 20 to 30% too narrow, by our tests.", "With spin–orbit coupling a gap in r²SCAN+rVV10 is usually too narrow, so it needn't be nearer the real one than the gap without."], "caution": "Some of these results are doubtful; see the notes after them.", "structure": {"origin_choice": 2, "cell": {"a": 5.278, "c": 8.508}, "sites": [["Cs", "2c", 0.25, 0.25, 0.3449], ["Na", "2a", 0.75, 0.25, 0], ["Te", "2c", 0.25, 0.25, 0.7998]], "relaxed_in": "r²SCAN+rVV10", "starting_structure": "a calculated one from the Materials Project"}, "values": {"host_band_gap_eV": 3.82, "stable_charges": [1, 0], "transition_levels": [{"charges": "+1/0", "above_valence_band_eV": 3.76, "below_conduction_band_eV": 0.06, "kind": "shallow donor"}]}, "ground_state": {"method": "r²SCAN+rVV10", "program": "our DFT code", "energy_above_hull_meV_per_atom": 0, "magnetic_order": "none"}, "notes_on_the_results": {"notes": ["VASP then ran DD-RSH-CAM on two of the defect's structures and on the perfect cell, with the atoms held. Those are the states that were stable in r²SCAN or might become so, and the hybrid hasn't tested any other charge. The valence-band top is the perfect cell's highest level, moved by r²SCAN's step from its k-point to the true top, and the gap of 3.8 eV is DD-RSH-CAM's by our DFT code. These values leave out spin–orbit coupling, which narrows the ground state's gap by 0.25 eV. DD-RSH-CAM's share of exact exchange falls from 100% at short range to 25% at long range, which is the inverse of the crystal's electronic permittivity, and is half way between at 0.4 Å.", "As the Fermi level rises through the gap, the defect's charge goes from +1 to 0. (+1/0) is shallow: no deeper state of its electron was found, and a hydrogen-like model with a calculated band mass of 0.25 free-electron masses binds it by roughly 0.061 eV. No negative state was found to be stable in the gap.", "Counting from the valence-band top, the study from r²SCAN+rVV10's energies, in HSE06's gap of 2.9 eV, has (+1/0) shallow, about 0.061 eV from the conduction-band bottom by a hydrogen-like model.", "At a charge of +1, it has 6 Te at 3.66 to 4.36 Å, 4 Na at 3.88 Å and 3 Cs at 4.76 Å, where Cs had 6 Te at 3.87 to 4.64 Å, 4 Na at 3.95 Å and 4 Cs at 4.57 Å (of which 1 Cs is now 4.77 Å away).", "In DD-RSH-CAM some of the charge is in a band at a charge of 0, so that state is left out.", "At a charge of −1 the extra electrons spread widely from each of the search's usual starting structures that settled in PBEsol, whose conduction band lies too low. So four distorted starting structures were relaxed again at a k-point where that band lies 0.47 eV higher. None gave a settled structure with those electrons localised in the gap. A DX centre isn't ruled out.", "These further numbers aren't settled. A state at a charge of 0 isn't counted, since some of the charge is in a band. If it is counted, then by DD-RSH-CAM's own states, at +1 and 0, (+1/0) lies 0.15 eV below the conduction-band bottom. The energy of so spread an electron depends on the cell. At its one k-point, the perfect crystal's lowest empty level lies 0.45 eV above the conduction-band bottom, and the electron gains up to 0.36 eV by exchange with itself.", "The remaining notes are on the crystal's structure and ground state.", "Learned potentials relaxed some other structures of this formula and put them higher, and DFT didn't calculate them, so one may still be lower."]}, "run_times": {"this_property": ["Our DFT code, r²SCAN DFPT permittivity and Born charges with their ground state (6 atoms, 64 k-points, further k-points of its own for the field's response): 21 s on 4 vCPUs (AMD EPYC).", "Our DFT code, RPA@r²SCAN dielectric matrix at one q-point with its ground state (6 atoms, 4 k-points, 989 empty bands, 150 eV screening cutoff): 14 s on 16 vCPUs (AMD EPYC).", "Our DFT code, DD-RSH-CAM single point (6 atoms, 75 k-points): 18 s on 16 vCPUs (AMD EPYC).", "Our DFT code, DD-RSH-CAM's screened stand-in single point with band energies (6 atoms, 75 k-points, bands at 2 k-points): 43 s on 16 vCPUs (Intel Xeon).", "Our DFT code, r²SCAN single point, 2 runs (6 atoms): 7 s (36 k-points) and 8 s (150 k-points) on 4 vCPUs (AMD EPYC).", "Our DFT code, r²SCAN single point with band energies, 2 runs (6 atoms, 36 k-points): 8 s (bands at 12 k-points) and 12 s (bands at 46 k-points) on 4 vCPUs (AMD EPYC).", "Our DFT code, HSE06 single point with band energies (6 atoms, 75 k-points, bands at 2 k-points): 43 s on 16 vCPUs (Intel Xeon).", "Our DFT code, r²SCAN single point with band energies (6 atoms, 72 k-points, bands at 4 k-points): 13 s on 4 vCPUs (Intel Xeon).", "Our DFT code, r²SCAN DFPT Γ-point phonons, permittivity and Born charges with their ground state (6 atoms, 64 k-points, further k-points of its own for the field's response): 15 s on 16 vCPUs (AMD EPYC).", "pydefect, finite-size charge corrections, 10 runs: 2 to 4 s each on 4 vCPUs, summing to 28 s.", "Its runs, timed or not, include those on the perfect crystal, and the semilocal search for the defect's structures."]}}